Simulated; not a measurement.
{"formula": "Ca2Mg(PO4)2·2H2O", "space_group": "P-1", "property": "point defect", "of": {"defect": "V on Mg's site"}, "method": {"name": "HSE06 supercell at one k-point, with the atoms held where r²SCAN left them after a search in PBEsol, and corrected for its size", "program": "VASP 6.6.1, with our DFT code for the band gap and the permittivities, and pydefect 0.10.1 for the correction", "known_error": "Twelve levels of V to Ni in five semiconductors, none an oxide or halide, lay 0.2 eV too near the valence band on average and up to 0.75."}, "notes": ["Charges from +3 to −1 were calculated, in a supercell of 95 atoms whose images lie 10.1 Å apart. There, at one mean-value k-point, away from Γ, VASP relaxed 28 defect structures with PBEsol, and then, with r²SCAN, the best at each charge that the defect held. A relaxation stops, often at its first step in the second functional, once it is predicted to gain under 4 meV more in the first or 8 meV in the second, and that gain is counted. One that runs out of steps may have up to 50 meV left. The size correction (after Kumagai and Oba) uses a static permittivity of 7.0 to 9.0 by axis.", "VASP then ran HSE06 on five of the defect's structures and on the perfect cell, with the atoms held. Those are the states that were stable in r²SCAN or might become so, with any other spin that lay lowest in PBEsol but that neither of the two could hold, and the hybrid hasn't tested any other charge. The valence-band top is the perfect cell's highest level, moved by r²SCAN's step from its k-point to the true top, and the gap of 7.5 eV is HSE06's by our DFT code.", "Where V has a partly filled d or f shell, its levels are less sure, since its structures and spins come from semilocal functionals, and a hybrid too can misplace such a shell.", "Only the nearest neighbours are listed, so longer bonds may be left out.", "The remaining notes are on the crystal's structure and ground state.", "The gap in r²SCAN is typically 20 to 30% too narrow, by our tests."], "caution": "Some of these results are doubtful; see the notes after them.", "structure": {"cell": {"a": 5.438, "b": 5.718, "c": 6.779, "alpha": 107.44, "beta": 97.22, "gamma": 108.65}, "sites": [["Ca", "2i", 0.3479, 0.6987, 0.2391], ["Mg", "1a", 0, 0, 0], ["H", "2i", 0.0803, 0.1698, 0.6831], ["H", "2i", 0.1457, 0.1231, 0.3974], ["P", "2i", 0.3359, 0.6658, 0.7559], ["O", "2i", 0.0686, 0.9497, 0.2779], ["O", "2i", 0.1063, 0.666, 0.8719], ["O", "2i", 0.2799, 0.3769, 0.6144], ["O", "2i", 0.3655, 0.8425, 0.6244], ["O", "2i", 0.4038, 0.2543, 0.0713]], "relaxed_in": "r²SCAN", "starting_structure": "a measured one from the Crystallography Open Database"}, "values": {"host_band_gap_eV": 7.47, "stable_charges": [2, 1, 0], "transition_levels": [{"charges": "+2/+1", "above_valence_band_eV": 1.15, "below_conduction_band_eV": 6.32}, {"charges": "+1/0", "above_valence_band_eV": 3.5, "below_conduction_band_eV": 3.97}]}, "ground_state": {"method": "r²SCAN", "program": "our DFT code", "energy_above_hull_meV_per_atom": 0, "magnetic_order": "none"}, "notes_on_the_results": {"notes": ["As the Fermi level rises through the gap, the defect's charge goes from +2 to +1, then 0. (+2/+1) lies 1.15 eV above the valence-band top and 6.32 eV below the conduction-band bottom. (+1/0) lies 3.50 eV above the valence-band top and 3.97 eV below the conduction-band bottom. No negative state was found to be stable in the gap (though the crossing (0/−1) lies only 0.33 eV inside the conduction band).", "Counting from the valence-band top, the study from r²SCAN's energies, in the same gap, has (+3/+2) at 0.54 eV; (+2/+1) at 1.65 eV; (+1/0) at 3.60 eV.", "At a charge of +2, with one unpaired electron and 92% of the atoms' spin on one V, it has 6 O at 1.93 to 1.97 Å, where Mg had 6 O at 2.00 to 2.14 Å. At a charge of +1, with two unpaired electrons and 96% of the atoms' spin on one V, it has 6 O at 2.00 to 2.05 Å, where Mg had 6 O at 2.00 to 2.14 Å. At a charge of 0, with three unpaired electrons and 99% of the atoms' spin on one V, it has 6 O at 2.08 to 2.18 Å, where Mg had 6 O at 2.00 to 2.14 Å.", "HSE06 often makes so wide a gap too narrow, by a few tenths of an eV or, in the widest, by over 2 eV, so levels may lie further from one edge or both than is given, and one just inside the true gap may be missed."]}, "run_times": {"this_property": ["Our DFT code, r²SCAN single point (19 atoms, 60 k-points): 15 s on 4 vCPUs (Intel Xeon).", "Our DFT code, HSE06 single point with band energies (19 atoms, 36 k-points, bands at 1 k-point): 45 s on 16 vCPUs (Intel Xeon).", "Our DFT code, r²SCAN single point with band energies (19 atoms, 120 k-points, bands at 4 k-points): 6 s on 16 vCPUs (Intel Xeon).", "Our DFT code, r²SCAN DFPT Γ-point phonons, permittivity and Born charges with their ground state (19 atoms, 60 k-points, further k-points of its own for the field's response): 32 s on 16 vCPUs (AMD EPYC).", "pydefect, finite-size charge corrections, 31 runs: 2 to 4 s each on 4 vCPUs, summing to 78 s.", "Its runs, timed or not, include those on the perfect crystal, and the semilocal search for the defect's structures."]}}